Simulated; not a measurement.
{"formula": "RhGa3", "space_group": "P4_2/mnm", "property": "Raman spectrum", "method": {"name": "harmonic modes at Γ, from force constants by perturbation theory in r²SCAN", "program": "The DFT code, with our own scripts for the modes and their symmetries", "known_error": "In our tests on 8 metals, half of 23 measured Raman lines were met within 2.1%, but three were 13 to 15% off."}, "notes": ["The lines' areas aren't calculated.", "A negative frequency is an imaginary one.", "The k-points can move a metal's low modes far: in our tests a denser mesh raised one by half in one metal, and made a large imaginary one real in another."], "caution": "Some of these results are doubtful; see the notes after them.", "values": {"lines_allowed_by_symmetry": 12, "strongest_line_cm-1": null, "strongest_line_percent_of_area": null, "strongest_line_efficiency_1e-9_per_cm_per_sr": null, "total_efficiency_1e-9_per_cm_per_sr": null, "lines": [{"frequency_cm-1": -24, "symmetry": "Eg", "kinetic_energy_and_motion": "Ga 99%"}, {"frequency_cm-1": 74, "symmetry": "A1g", "kinetic_energy_and_motion": "Ga 97%"}, {"frequency_cm-1": 83, "symmetry": "B2g", "kinetic_energy_and_motion": "Ga 99%"}, {"frequency_cm-1": 97, "symmetry": "Eg", "kinetic_energy_and_motion": "Ga 70%, Rh 30%"}, {"frequency_cm-1": 101, "symmetry": "B1g", "kinetic_energy_and_motion": "Ga 95%"}, {"frequency_cm-1": 144, "symmetry": "Eg", "kinetic_energy_and_motion": "Ga 58%, Rh 42%"}, {"frequency_cm-1": 154, "symmetry": "A1g", "kinetic_energy_and_motion": "Rh 56%, Ga 44%"}, {"frequency_cm-1": 188, "symmetry": "B1g", "kinetic_energy_and_motion": "Rh 95%"}, {"frequency_cm-1": 217, "symmetry": "B2g", "kinetic_energy_and_motion": "Rh 97%"}, {"frequency_cm-1": 241, "symmetry": "Eg", "kinetic_energy_and_motion": "Ga 73%, Rh 27%"}, {"frequency_cm-1": 278, "symmetry": "B2g", "kinetic_energy_and_motion": "Ga 98%"}, {"frequency_cm-1": 301, "symmetry": "A1g", "kinetic_energy_and_motion": "Ga 59%, Rh 41%"}], "optical_modes_by_where_symmetry_allows_them": {"Raman": "3A1g + 2B1g + 3B2g + 4Eg", "infrared": "3A2u + 8Eu", "neither Raman nor infrared": "2A1u + 2A2g + 4B1u + 2B2u"}}, "structure": {"cell": {"a": 6.482, "c": 6.58}, "sites": [["Rh", "4f", 0.1597, 0.1597, 0], ["Ga", "4c", 0, 0.5, 0], ["Ga", "8j", 0.357, 0.357, 0.2489]], "relaxed_in": "r²SCAN", "starting_structure": "a calculated one from the Materials Project"}, "ground_state": {"method": "r²SCAN", "program": "dft", "energy_above_hull_meV_per_atom": 16, "magnetic_order": "none"}, "notes_on_the_results": {"notes": ["In r²SCAN the crystal has no gap, so any laser would be in resonance.", "The lowest frequency is too near zero to tell whether the crystal would distort, since for such a vibration a real one under 26 cm⁻¹ can't be told from an imaginary one.", "Its harmonic spectrum, by frozen waves, has a mode of 31i cm⁻¹ at X, so the crystal may distort at 0 K, and all of this is for the undistorted structure.", "The remaining notes are on the crystal's structure and ground state.", "Another structure of this formula, in space group Cmcm, lies 16 meV per atom below the crystal."]}, "run_times": {"this_property": ["r²SCAN DFPT Γ-point phonons with their ground state (16 atoms, 320 k-points): 24 min on 16 vCPUs (AMD EPYC)."]}}